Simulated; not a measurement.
{"pair": "Be–Ni", "atomic_numbers": [4, 28], "series": ["Short-range repulsion between Be and another atom", "Short-range repulsion between Ni and another atom"], "about": "The energy of two neutral atoms as they're pushed together, over that of the separate atoms in the same method. It sets how an ion scatters and slows in plasma etching, sputtering and implantation. Each value is that of the lowest electronic state found with the nuclei at rest. A real collision can be too fast to stay in that state, and can eject electrons, and in a solid the neighbours change the last few eV.", "method": "All-electron calculations in PySCF, spin-unrestricted, with scalar relativity (spin-free X2C), Gaussian nuclei, density fitting and no spin–orbit coupling. The basis is Dyall's uncontracted all-electron triple-zeta one, to which we added even-tempered diffuse functions, and d and f functions in its gaps. It has no counterpoise correction. Of the functionals, r²SCAN is the main one, and only ωB97M-V has a term for dispersion.", "search": "At each distance r²SCAN searched the spins and the numbers of filled σ, π, δ and φ orbitals, in the like double-zeta basis, with real orbitals and the symmetry C2v. It moved one electron at a time, tried the neighbouring distances' configurations and orbitals, and tried opposite spins on the two atoms. The other methods ranked up to twelve of its configurations within 2 eV of its lowest, in that basis. Its own lowest few and each of theirs were then run in the triple-zeta basis, where each method gives its lowest. They all start from r²SCAN's orbitals, so they can miss a state that it puts higher or lacks, as where Hartree–Fock would part the two spins further, or slide into another of the same symmetry. No solution's stability was tested, so one may be a saddle point, and too high. For each free atom, up to eight within 2 eV were run in every method. A d-block atom was also run from every high-spin filling of its s and d orbitals, and of their hybrids. Under about 100 eV, Hartree–Fock then made a like search of its own for the pair, and gives the lower of its two results. MP2 and CCSD(T) weren't run on that search's states.", "correlated_methods": "CCSD(T) is unrestricted MP2 in the triple-zeta basis, plus the difference between CCSD(T) and MP2 in the double-zeta one, without its highest empty orbitals. For the pair it's the lowest over the configurations that are lowest in r²SCAN, ωB97M-V or MP2. A run with an amplitude over 0.6 has broken down, and isn't counted, for the pair or for an atom. CCSD(T) also needs the same Hartree–Fock determinant in both bases. So under 100 eV it isn't given where a jump in the difference between their MP2 correlation energies suggests otherwise, as at about 0.2% of points. MP2 and CCSD(T) correlate all 32 electrons.", "formulas": "ZBL, Kr–C and Molière aren't calculations of this pair. They're the general screened Coulomb formulas that simulators of sputtering and implantation use, with the last two on Firsov's screening length, as in SDTrimSP's manual (Mutzke et al., report IPP 2019-02).", "numerical_checks": "A sample of 89 pairs was searched again, about twice as widely. Atoms with open d shells are the hardest to search, and there is one such atom in 39 of those pairs, and two in 14. Of the sample's 1845 distances, the second search was over 0.05 eV lower at 5 (at worst by 0.08 eV, for Mg–La at 2.2 Å, or 4% of its energy of 2.11 eV), and the first at 4 (at worst by 0.12 eV, for Br–Zr at 2 Å, or 7.1% of its energy of -1.67 eV). At 24 test geometries of 12 pairs, a much finer grid, exact integrals on the same density, and dropping fewer nearly dependent functions each moved r²SCAN's repulsion by at most 0.004 eV, and at most 0.7%.", "lab_check": "This sort of pair hasn't been checked against measurements, which we have only for pairs of noble gases. Pairs of noble gases missed our check against 26 curves of 14 pairs, which were fitted to the scattering of fast beams between 1954 and 1974, and mostly come from one review (Leonas, Sov. Phys. Usp. 15, 266 (1973)). At the middles of those curves, from 0.4 to 78 eV, r²SCAN's closest approach is off by a mean 5.4% (the mark was 5%, the signed mean is +3.7% and the worst 13%), CCSD(T)'s by 5.4% and the ZBL formula's by 9.7%. In its changes between pairs, of a mean 0.61 Å, r²SCAN is off by 21% (the mark was a third), with the right sign in 219 of the 222 over 0.1 Å.", "doubts": ["Some of these results are doubtful; see the notes after them."], "free_atoms_in_r²SCAN": {"Be": {"spin": 0, "highest_filled_level_eV": -5.75}, "Ni": {"spin": 2, "highest_filled_level_eV": -5.02}}, "energies_eV": [{"distance_Å": 0.1, "r²SCAN": 8025.4, "LDA": 8021.9, "PBE0": 8024.9, "ωB97M-V": 8026.6, "Hartree–Fock": 8027.9, "MP2": 8025.6, "CCSD(T)": 8025.5, "ZBL": 8035.3, "Kr–C": 8207.1, "Molière": 7835.6}, {"distance_Å": 0.125, "r²SCAN": 5603.4, "LDA": 5599.3, "PBE0": 5602.9, "ωB97M-V": 5604.6, "Hartree–Fock": 5606.2, "MP2": 5604.0, "CCSD(T)": 5603.8, "ZBL": 5600.3, "Kr–C": 5722.6, "Molière": 5474.2}, {"distance_Å": 0.15, "r²SCAN": 4091.8, "LDA": 4087.6, "PBE0": 4091.3, "ωB97M-V": 4093.0, "Hartree–Fock": 4094.5, "MP2": 4092.6, "CCSD(T)": 4092.4, "ZBL": 4096.5, "Kr–C": 4193.9, "Molière": 4017.7}, {"distance_Å": 0.2, "r²SCAN": 2349.6, "LDA": 2346.4, "PBE0": 2349.3, "ωB97M-V": 2350.5, "Hartree–Fock": 2351.2, "MP2": 2350.1, "CCSD(T)": 2349.5, "ZBL": 2406.1, "Kr–C": 2484.7, "Molière": 2389.9}, {"distance_Å": 0.25, "r²SCAN": 1440.6, "LDA": 1437.8, "PBE0": 1440.3, "ωB97M-V": 1441.2, "Hartree–Fock": 1441.3, "MP2": 1440.5, "CCSD(T)": 1439.8, "ZBL": 1532.1, "Kr–C": 1603.1, "Molière": 1556.1}, {"distance_Å": 0.3, "r²SCAN": 933.2, "LDA": 930.6, "PBE0": 932.9, "ωB97M-V": 933.7, "Hartree–Fock": 933.7, "MP2": 933.0, "CCSD(T)": 932.4, "ZBL": 1029.3, "Kr–C": 1093.2, "Molière": 1078.1}, {"distance_Å": 0.35, "r²SCAN": 635.2, "LDA": 632.6, "PBE0": 635.0, "ωB97M-V": 635.8, "Hartree–Fock": 635.9, "MP2": 635.2, "CCSD(T)": 634.6, "ZBL": 719.2, "Kr–C": 775.0, "Molière": 781.4}, {"distance_Å": 0.4, "r²SCAN": 450.9, "LDA": 448.2, "PBE0": 450.7, "ωB97M-V": 451.6, "Hartree–Fock": 452.2, "MP2": 451.2, "CCSD(T)": 450.7, "ZBL": 518.0, "Kr–C": 565.6, "Molière": 585.7}, {"distance_Å": 0.45, "r²SCAN": 329.8, "LDA": 327.1, "PBE0": 329.8, "ωB97M-V": 330.7, "Hartree–Fock": 331.9, "MP2": 330.5, "CCSD(T)": 330.1, "ZBL": 382.5, "Kr–C": 422.2, "Molière": 450.3}, {"distance_Å": 0.5, "r²SCAN": 245.0, "LDA": 242.3, "PBE0": 245.1, "ωB97M-V": 245.9, "Hartree–Fock": 247.8, "MP2": 245.8, "CCSD(T)": 245.7, "ZBL": 288.2, "Kr–C": 321.0, "Molière": 353.1}, {"distance_Å": 0.6, "r²SCAN": 136.4, "LDA": 133.7, "PBE0": 136.6, "ωB97M-V": 137.2, "Hartree–Fock": 140.2, "MP2": 136.7, "CCSD(T)": 137.2, "ZBL": 171.9, "Kr–C": 194.0, "Molière": 226.4}, {"distance_Å": 0.7, "r²SCAN": 76.19, "LDA": 73.54, "PBE0": 76.43, "ωB97M-V": 76.9, "Hartree–Fock": 80.87, "MP2": 75.38, "CCSD(T)": 76.81, "ZBL": 107.8, "Kr–C": 122.8, "Molière": 151.0}, {"distance_Å": 0.8, "r²SCAN": 42.87, "LDA": 40.48, "PBE0": 43.18, "ωB97M-V": 43.56, "Hartree–Fock": 48.04, "MP2": 41.8, "CCSD(T)": 43.39, "ZBL": 70.27, "Kr–C": 80.61, "Molière": 103.3}, {"distance_Å": 0.9, "r²SCAN": 24.42, "LDA": 22.29, "PBE0": 24.77, "ωB97M-V": 25.09, "Hartree–Fock": 29.77, "MP2": 23.31, "CCSD(T)": 24.91, "ZBL": 47.16, "Kr–C": 54.47, "Molière": 71.99}, {"distance_Å": 1.0, "r²SCAN": 13.99, "LDA": 12.06, "PBE0": 14.38, "ωB97M-V": 14.65, "Hartree–Fock": 19.51, "MP2": 12.74, "CCSD(T)": 14.47, "ZBL": 32.39, "Kr–C": 37.68, "Molière": 50.87}, {"distance_Å": 1.1, "r²SCAN": 7.86, "LDA": 6.065, "PBE0": 8.293, "ωB97M-V": 8.523, "Hartree–Fock": 13.59, "MP2": 6.411, "CCSD(T)": 8.331, "ZBL": 22.68, "Kr–C": 26.57, "Molière": 36.33}, {"distance_Å": 1.2, "r²SCAN": 4.094, "LDA": 2.398, "PBE0": 4.576, "ωB97M-V": 4.777, "Hartree–Fock": 10.01, "MP2": 2.416, "CCSD(T)": 4.556, "ZBL": 16.14, "Kr–C": 19.02, "Molière": 26.17}, {"distance_Å": 1.3, "r²SCAN": 1.716, "LDA": 0.09, "PBE0": 2.243, "ωB97M-V": 2.423, "Hartree–Fock": 7.192, "CCSD(T)": 2.165, "ZBL": 11.65, "Kr–C": 13.79, "Molière": 18.98}, {"distance_Å": 1.4, "r²SCAN": 0.215, "LDA": -1.358, "PBE0": 0.779, "ωB97M-V": 0.945, "Hartree–Fock": 5.261, "MP2": -1.898, "CCSD(T)": 0.648, "ZBL": 8.521, "Kr–C": 10.1, "Molière": 13.85}, {"distance_Å": 1.5, "r²SCAN": -0.698, "LDA": -2.227, "PBE0": -0.108, "ωB97M-V": 0.049, "Hartree–Fock": 3.915, "MP2": -2.973, "CCSD(T)": -0.284, "ZBL": 6.302, "Kr–C": 7.466, "Molière": 10.16}, {"distance_Å": 1.6, "r²SCAN": -1.206, "LDA": -2.698, "PBE0": -0.6, "ωB97M-V": -0.448, "Hartree–Fock": 2.974, "MP2": -3.587, "CCSD(T)": -0.812, "ZBL": 4.711, "Kr–C": 5.555, "Molière": 7.489}], "closest_approach": {"about": "The turning point of a head-on collision with that energy in the centre-of-mass frame, by interpolating each method's energies.", "values": [{"energy_eV": 1, "distance_Å": {"r²SCAN": 1.342, "LDA": 1.255, "PBE0": 1.381, "ωB97M-V": 1.395, "MP2": 1.249, "CCSD(T)": 1.372, "ZBL": 2.196, "Kr–C": 2.214, "Molière": 2.288}, "formulas'_errors_in_%_of_r²SCAN's_distance": {"ZBL": 63.7, "Kr–C": 65.0, "Molière": 70.5}, "of_the_methods_but_Hartree–Fock": {"spread_in_%_of_r²SCAN's_distance": 10.9, "against_ZBL": "all stop the atoms closer together"}}, {"energy_eV": 3, "distance_Å": {"r²SCAN": 1.24, "LDA": 1.18, "PBE0": 1.262, "ωB97M-V": 1.271, "Hartree–Fock": 1.597, "MP2": 1.182, "CCSD(T)": 1.26, "ZBL": 1.762, "Kr–C": 1.815, "Molière": 1.907}, "formulas'_errors_in_%_of_r²SCAN's_distance": {"ZBL": 42.1, "Kr–C": 46.3, "Molière": 53.7}, "of_the_methods_but_Hartree–Fock": {"spread_in_%_of_r²SCAN's_distance": 7.3, "against_ZBL": "all stop the atoms closer together"}}, {"energy_eV": 10, "distance_Å": {"r²SCAN": 1.059, "LDA": 1.029, "PBE0": 1.067, "ωB97M-V": 1.071, "Hartree–Fock": 1.2, "MP2": 1.038, "CCSD(T)": 1.068, "ZBL": 1.348, "Kr–C": 1.403, "Molière": 1.505}, "formulas'_errors_in_%_of_r²SCAN's_distance": {"ZBL": 27.3, "Kr–C": 32.5, "Molière": 42.1}, "of_the_methods_but_Hartree–Fock": {"spread_in_%_of_r²SCAN's_distance": 4.0, "against_ZBL": "all stop the atoms closer together"}}, {"energy_eV": 30, "distance_Å": {"r²SCAN": 0.863, "LDA": 0.85, "PBE0": 0.865, "ωB97M-V": 0.867, "Hartree–Fock": 0.898, "MP2": 0.857, "CCSD(T)": 0.866, "ZBL": 1.021, "Kr–C": 1.065, "Molière": 1.158}, "formulas'_errors_in_%_of_r²SCAN's_distance": {"ZBL": 18.3, "Kr–C": 23.3, "Molière": 34.2}, "of_the_methods_but_Hartree–Fock": {"spread_in_%_of_r²SCAN's_distance": 2.0, "against_ZBL": "all stop the atoms closer together"}}, {"energy_eV": 100, "distance_Å": {"r²SCAN": 0.653, "LDA": 0.649, "PBE0": 0.654, "ωB97M-V": 0.654, "Hartree–Fock": 0.661, "MP2": 0.653, "CCSD(T)": 0.654, "ZBL": 0.717, "Kr–C": 0.748, "Molière": 0.809}, "formulas'_errors_in_%_of_r²SCAN's_distance": {"ZBL": 9.8, "Kr–C": 14.5, "Molière": 23.8}, "of_the_methods_but_Hartree–Fock": {"spread_in_%_of_r²SCAN's_distance": 0.9, "against_ZBL": "all stop the atoms closer together"}}, {"energy_eV": 300, "distance_Å": {"r²SCAN": 0.4658, "LDA": 0.4643, "PBE0": 0.4658, "ωB97M-V": 0.4663, "Hartree–Fock": 0.4671, "MP2": 0.4662, "CCSD(T)": 0.466, "ZBL": 0.4927, "Kr–C": 0.513, "Molière": 0.535}, "formulas'_errors_in_%_of_r²SCAN's_distance": {"ZBL": 5.8, "Kr–C": 10.1, "Molière": 15.0}, "of_the_methods_but_Hartree–Fock": {"spread_in_%_of_r²SCAN's_distance": 0.4, "against_ZBL": "all stop the atoms closer together"}}, {"energy_eV": 1000, "distance_Å": {"r²SCAN": 0.2916, "LDA": 0.2913, "PBE0": 0.2916, "ωB97M-V": 0.2917, "Hartree–Fock": 0.2917, "MP2": 0.2916, "CCSD(T)": 0.2915, "ZBL": 0.3039, "Kr–C": 0.3125, "Molière": 0.3112}, "formulas'_errors_in_%_of_r²SCAN's_distance": {"ZBL": 4.2, "Kr–C": 7.2, "Molière": 6.7}, "of_the_methods_but_Hartree–Fock": {"spread_in_%_of_r²SCAN's_distance": 0.1, "against_ZBL": "all stop the atoms closer together"}}, {"energy_eV": 3000, "distance_Å": {"r²SCAN": 0.177, "LDA": 0.1769, "PBE0": 0.177, "ωB97M-V": 0.177, "Hartree–Fock": 0.1771, "MP2": 0.177, "CCSD(T)": 0.177, "ZBL": 0.1781, "Kr–C": 0.1808, "Molière": 0.1768}, "formulas'_errors_in_%_of_r²SCAN's_distance": {"ZBL": 0.6, "Kr–C": 2.2, "Molière": -0.1}, "of_the_methods_but_Hartree–Fock": {"spread_in_%_of_r²SCAN's_distance": 0.1, "against_ZBL": "all stop the atoms closer together"}}]}, "momentum_transfer_cross_section": {"about": "The classical scattering integral of 1 − cos θ over the impact area, at that energy in the centre-of-mass frame, by our own quadrature. A calculated curve counts only where it's positive, so the pair's attraction is left out. The nuclear stopping is the energy that the moving atom loses to one at rest, integrated over the impact area, and so is that area times half its loss in a head-on collision. It's for the elements' mean masses, and leaves out electronic stopping.", "values": [{"energy_eV": 100, "area_Å²": {"r²SCAN": 1.62, "LDA": 1.59, "PBE0": 1.62, "ωB97M-V": 1.62, "MP2": 1.61, "CCSD(T)": 1.62, "ZBL": 2.04, "Kr–C": 2.22, "Molière": 2.63}, "formulas'_errors_in_%_of_r²SCAN's_area": {"ZBL": 26.2, "Kr–C": 37.4, "Molière": 62.7}, "nuclear_stopping": {"Be on Ni": {"energy_in_the_laboratory_eV": 115, "eV_Å²": {"r²SCAN": 43.1, "ZBL": 54.4}}, "Ni on Be": {"energy_in_the_laboratory_eV": 751, "eV_Å²": {"r²SCAN": 281.0, "ZBL": 354.0}}}}, {"energy_eV": 300, "area_Å²": {"r²SCAN": 0.887, "LDA": 0.881, "PBE0": 0.887, "ωB97M-V": 0.889, "MP2": 0.891, "CCSD(T)": 0.889, "ZBL": 1.01, "Kr–C": 1.1, "Molière": 1.25}, "formulas'_errors_in_%_of_r²SCAN's_area": {"ZBL": 13.9, "Kr–C": 23.9, "Molière": 40.6}, "nuclear_stopping": {"Be on Ni": {"energy_in_the_laboratory_eV": 346, "eV_Å²": {"r²SCAN": 70.9, "ZBL": 80.7}}, "Ni on Be": {"energy_in_the_laboratory_eV": 2254, "eV_Å²": {"r²SCAN": 461.0, "ZBL": 526.0}}}}, {"energy_eV": 1000, "area_Å²": {"r²SCAN": 0.375, "LDA": 0.374, "PBE0": 0.375, "ωB97M-V": 0.375, "MP2": 0.375, "CCSD(T)": 0.375, "ZBL": 0.412, "Kr–C": 0.442, "Molière": 0.458}, "formulas'_errors_in_%_of_r²SCAN's_area": {"ZBL": 10.0, "Kr–C": 17.9, "Molière": 22.3}, "nuclear_stopping": {"Be on Ni": {"energy_in_the_laboratory_eV": 1154, "eV_Å²": {"r²SCAN": 99.8, "ZBL": 110.0}}, "Ni on Be": {"energy_in_the_laboratory_eV": 7513, "eV_Å²": {"r²SCAN": 650.0, "ZBL": 715.0}}}}, {"energy_eV": 3000, "area_Å²": {"r²SCAN": 0.15, "LDA": 0.149, "PBE0": 0.15, "ωB97M-V": 0.15, "MP2": 0.15, "CCSD(T)": 0.15, "ZBL": 0.157, "Kr–C": 0.164, "Molière": 0.16}, "formulas'_errors_in_%_of_r²SCAN's_area": {"ZBL": 4.7, "Kr–C": 9.4, "Molière": 6.9}, "nuclear_stopping": {"Be on Ni": {"energy_in_the_laboratory_eV": 3461, "eV_Å²": {"r²SCAN": 119.0, "ZBL": 125.0}}, "Ni on Be": {"energy_in_the_laboratory_eV": 22538, "eV_Å²": {"r²SCAN": 778.0, "ZBL": 814.0}}}}]}, "electronic_states": {"about": "In r²SCAN. The screening is the energy as a share of the bare nuclei's repulsion. The spin is the excess of electrons with one spin over those with the other, or 2S. Where S² is well over S(S + 1), the determinant mixes several spin states, and its spin needn't be the true ground state's. Other methods' spins are given where their lowest configuration's differs. A dipole is positive if the second atom's end is. The next configuration's energy is over the lowest's, and is given only where one that was run lies within 1 eV. It has to differ in its numbers of σ, π, δ or φ electrons, or of doubly filled orbitals.", "values": [{"distance_Å": 0.1, "screening": 0.498, "electrons": "15 σ, 13 π, 4 δ", "spin": 2, "S²": 2.0, "highest_filled_level_eV": -4.24, "dipole_D": -0.36, "next_configuration_eV": 0.65, "starts_tried": 10}, {"distance_Å": 0.125, "screening": 0.434, "electrons": "15 σ, 13 π, 4 δ", "spin": 2, "S²": 2.0, "highest_filled_level_eV": -4.19, "dipole_D": -0.3, "next_configuration_eV": 0.64, "starts_tried": 11}, {"distance_Å": 0.15, "screening": 0.381, "electrons": "15 σ, 13 π, 4 δ", "spin": 2, "S²": 2.0, "highest_filled_level_eV": -4.13, "dipole_D": -0.23, "next_configuration_eV": 0.55, "starts_tried": 11}, {"distance_Å": 0.2, "screening": 0.291, "electrons": "15 σ, 13 π, 4 δ", "spin": 2, "S²": 2.0, "highest_filled_level_eV": -3.97, "dipole_D": -0.19, "spin_in_other_methods": {"LDA": 0, "ωB97M-V": 0, "CCSD(T)": 0}, "next_configuration_eV": 0.27, "starts_tried": 11}, {"distance_Å": 0.25, "screening": 0.223, "electrons": "15 σ, 13 π, 4 δ", "spin": 2, "S²": 2.0, "highest_filled_level_eV": -3.82, "dipole_D": -0.33, "spin_in_other_methods": {"LDA": 0, "PBE0": 0, "ωB97M-V": 0, "MP2": 0, "CCSD(T)": 0}, "next_configuration_eV": 0.08, "starts_tried": 12}, {"distance_Å": 0.3, "screening": 0.174, "electrons": "15 σ, 13 π, 4 δ", "spin": 2, "S²": 2.0, "highest_filled_level_eV": -3.73, "dipole_D": -0.56, "spin_in_other_methods": {"LDA": 0, "PBE0": 0, "ωB97M-V": 0, "MP2": 0, "CCSD(T)": 0}, "next_configuration_eV": 0.02, "starts_tried": 12}, {"distance_Å": 0.35, "screening": 0.138, "electrons": "15 σ, 13 π, 4 δ", "spin": 2, "S²": 2.0, "highest_filled_level_eV": -3.67, "dipole_D": -0.82, "spin_in_other_methods": {"LDA": 0, "PBE0": 0, "ωB97M-V": 0, "MP2": 0, "CCSD(T)": 0}, "next_configuration_eV": 0.03, "starts_tried": 12}, {"distance_Å": 0.4, "screening": 0.112, "electrons": "15 σ, 13 π, 4 δ", "spin": 2, "S²": 2.0, "highest_filled_level_eV": -3.63, "dipole_D": -1.07, "spin_in_other_methods": {"LDA": 0, "PBE0": 0, "ωB97M-V": 0, "MP2": 0, "CCSD(T)": 0}, "next_configuration_eV": 0.05, "starts_tried": 12}, {"distance_Å": 0.45, "screening": 0.092, "electrons": "15 σ, 13 π, 4 δ", "spin": 2, "S²": 2.0, "highest_filled_level_eV": -3.58, "dipole_D": -1.34, "spin_in_other_methods": {"LDA": 0, "PBE0": 0, "ωB97M-V": 0, "MP2": 0, "CCSD(T)": 0}, "next_configuration_eV": 0.06, "starts_tried": 12}, {"distance_Å": 0.5, "screening": 0.0759, "electrons": "15 σ, 13 π, 4 δ", "spin": 2, "S²": 2.0, "highest_filled_level_eV": -3.52, "dipole_D": -1.62, "spin_in_other_methods": {"LDA": 0, "PBE0": 0, "ωB97M-V": 0, "MP2": 0, "CCSD(T)": 0}, "next_configuration_eV": 0.08, "starts_tried": 12}, {"distance_Å": 0.6, "screening": 0.0507, "electrons": "15 σ, 13 π, 4 δ", "spin": 2, "S²": 2.0, "highest_filled_level_eV": -3.43, "dipole_D": -2.11, "spin_in_other_methods": {"LDA": 0, "PBE0": 0, "ωB97M-V": 0, "MP2": 0, "CCSD(T)": 0}, "next_configuration_eV": 0.08, "starts_tried": 12}, {"distance_Å": 0.7, "screening": 0.0331, "electrons": "16 σ, 12 π, 4 δ", "spin": 0, "S²": 0.0, "highest_filled_level_eV": -3.7, "dipole_D": -4.66, "spin_in_other_methods": {"Hartree–Fock": 2}, "next_configuration_eV": 0.27, "starts_tried": 10}, {"distance_Å": 0.8, "screening": 0.0213, "electrons": "16 σ, 12 π, 4 δ", "spin": 0, "S²": 0.0, "highest_filled_level_eV": -4.09, "dipole_D": -2.42, "starts_tried": 8}, {"distance_Å": 0.9, "screening": 0.0136, "electrons": "16 σ, 12 π, 4 δ", "spin": 0, "S²": 0.0, "highest_filled_level_eV": -4.56, "dipole_D": -0.99, "starts_tried": 8}, {"distance_Å": 1.0, "screening": 0.00867, "electrons": "16 σ, 12 π, 4 δ", "spin": 0, "S²": 0.0, "highest_filled_level_eV": -5.05, "dipole_D": -0.17, "starts_tried": 12}, {"distance_Å": 1.1, "screening": 0.00536, "electrons": "16 σ, 12 π, 4 δ", "spin": 0, "S²": 0.0, "highest_filled_level_eV": -5.22, "dipole_D": 0.29, "starts_tried": 13}, {"distance_Å": 1.2, "screening": 0.00305, "electrons": "16 σ, 12 π, 4 δ", "spin": 0, "S²": 0.0, "highest_filled_level_eV": -4.75, "dipole_D": 0.53, "spin_in_other_methods": {"Hartree–Fock": 2}, "starts_tried": 14}, {"distance_Å": 1.3, "screening": 0.00138, "electrons": "16 σ, 12 π, 4 δ", "spin": 0, "S²": 0.0, "highest_filled_level_eV": -4.39, "dipole_D": 0.67, "spin_in_other_methods": {"Hartree–Fock": 2}, "starts_tried": 14}, {"distance_Å": 1.4, "screening": 0.000187, "electrons": "16 σ, 12 π, 4 δ", "spin": 0, "S²": 0.0, "highest_filled_level_eV": -4.09, "dipole_D": 0.73, "spin_in_other_methods": {"Hartree–Fock": 2}, "starts_tried": 14}, {"distance_Å": 1.5, "screening": -0.00065, "electrons": "16 σ, 12 π, 4 δ", "spin": 0, "S²": 0.0, "highest_filled_level_eV": -3.85, "dipole_D": 0.78, "spin_in_other_methods": {"Hartree–Fock": 2}, "next_configuration_eV": 0.88, "starts_tried": 14}, {"distance_Å": 1.6, "screening": -0.0012, "electrons": "16 σ, 12 π, 4 δ", "spin": 0, "S²": 0.0, "highest_filled_level_eV": -3.66, "dipole_D": 0.82, "spin_in_other_methods": {"Hartree–Fock": 2}, "next_configuration_eV": 0.49, "starts_tried": 15}]}, "convergence_with_the_basis": [{"distance_Å": 0.2, "r²SCAN_eV": {"double_zeta": 2357.5, "triple_zeta": 2349.6, "quadruple_zeta": 2349.1}, "triple_over_quadruple_in_%": 0.0}, {"distance_Å": 0.45, "r²SCAN_eV": {"double_zeta": 333.7, "triple_zeta": 329.8, "quadruple_zeta": 329.6}, "triple_over_quadruple_in_%": 0.1}, {"distance_Å": 0.9, "r²SCAN_eV": {"double_zeta": 24.87, "triple_zeta": 24.42, "quadruple_zeta": 24.4}, "triple_over_quadruple_in_%": 0.1}, {"distance_Å": 1.2, "r²SCAN_eV": {"double_zeta": 4.297, "triple_zeta": 4.094, "quadruple_zeta": 4.088}, "triple_over_quadruple_in_%": 0.1}], "against_VASP": {"about": "How close VASP's PAW files can come. These are other runs than those above: r²SCAN without spin and with Fermi smearing of 0.3 eV, for the pair and its atoms, so that both codes treat spin and occupations alike. The values are free energies. VASP had its PBE-made files, a cubic box of 11 Å and the stated cutoff. Its error is against PySCF with all electrons, and includes those of its frozen cores, its overlapping spheres, its cutoff and its box, and that of PySCF's basis. The box's reached 3.5% in tests with Cs, at 3 eV. VASP's error is given as a percentage only where the all-electron repulsion is over 3 eV. A null is a run that didn't converge or finish, as VASP's may not where its spheres overlap far.", "values": [{"distance_Å": 0.6, "all_electrons_eV": 135.9, "VASP_eV": {"Be and Ni at 400 eV": 79.13, "Be_sv and Ni_pv at 400 eV": 230.5, "Be_sv_GW and Ni_sv_GW at 900 eV": 198.1}, "error_in_%": {"Be and Ni at 400 eV": -41.8, "Be_sv and Ni_pv at 400 eV": 69.6, "Be_sv_GW and Ni_sv_GW at 900 eV": 45.7}}, {"distance_Å": 0.7, "all_electrons_eV": 75.73, "VASP_eV": {"Be and Ni at 400 eV": 47.5, "Be_sv and Ni_pv at 400 eV": 126.2, "Be_sv_GW and Ni_sv_GW at 900 eV": 101.3}, "error_in_%": {"Be and Ni at 400 eV": -37.3, "Be_sv and Ni_pv at 400 eV": 66.6, "Be_sv_GW and Ni_sv_GW at 900 eV": 33.8}}, {"distance_Å": 0.8, "all_electrons_eV": 42.52, "VASP_eV": {"Be and Ni at 400 eV": 29.64, "Be_sv and Ni_pv at 400 eV": 62.27, "Be_sv_GW and Ni_sv_GW at 900 eV": 52.23}, "error_in_%": {"Be and Ni at 400 eV": -30.3, "Be_sv and Ni_pv at 400 eV": 46.4, "Be_sv_GW and Ni_sv_GW at 900 eV": 22.8}}, {"distance_Å": 0.9, "all_electrons_eV": 24.11, "VASP_eV": {"Be and Ni at 400 eV": 18.94, "Be_sv and Ni_pv at 400 eV": 30.13, "Be_sv_GW and Ni_sv_GW at 900 eV": 27.4}, "error_in_%": {"Be and Ni at 400 eV": -21.4, "Be_sv and Ni_pv at 400 eV": 25.0, "Be_sv_GW and Ni_sv_GW at 900 eV": 13.7}}, {"distance_Å": 1.0, "all_electrons_eV": 13.69, "VASP_eV": {"Be and Ni at 400 eV": 12.16, "Be_sv and Ni_pv at 400 eV": 15.22, "Be_sv_GW and Ni_sv_GW at 900 eV": 14.77}, "error_in_%": {"Be and Ni at 400 eV": -11.2, "Be_sv and Ni_pv at 400 eV": 11.1, "Be_sv_GW and Ni_sv_GW at 900 eV": 7.8}}, {"distance_Å": 1.1, "all_electrons_eV": 7.56, "VASP_eV": {"Be and Ni at 400 eV": 7.489, "Be_sv and Ni_pv at 400 eV": 8.104, "Be_sv_GW and Ni_sv_GW at 900 eV": 8.03}, "error_in_%": {"Be and Ni at 400 eV": -0.9, "Be_sv and Ni_pv at 400 eV": 7.2, "Be_sv_GW and Ni_sv_GW at 900 eV": 6.2}}, {"distance_Å": 1.2, "all_electrons_eV": 3.781, "VASP_eV": {"Be and Ni at 400 eV": 4.118, "Be_sv and Ni_pv at 400 eV": 4.236, "Be_sv_GW and Ni_sv_GW at 900 eV": 4.063}, "error_in_%": {"Be and Ni at 400 eV": 8.9, "Be_sv and Ni_pv at 400 eV": 12.0, "Be_sv_GW and Ni_sv_GW at 900 eV": 7.5}}, {"distance_Å": 1.3, "all_electrons_eV": 1.378, "VASP_eV": {"Be and Ni at 400 eV": 1.704, "Be_sv and Ni_pv at 400 eV": 1.772, "Be_sv_GW and Ni_sv_GW at 900 eV": 1.552}}, {"distance_Å": 1.4, "all_electrons_eV": -0.162, "VASP_eV": {"Be and Ni at 400 eV": 0.056, "Be_sv and Ni_pv at 400 eV": 0.097, "Be_sv_GW and Ni_sv_GW at 900 eV": -0.054}}, {"distance_Å": 1.5, "all_electrons_eV": -1.128, "VASP_eV": {"Be and Ni at 400 eV": -1.0, "Be_sv and Ni_pv at 400 eV": -0.993, "Be_sv_GW and Ni_sv_GW at 900 eV": -1.057}}, {"distance_Å": 1.6, "all_electrons_eV": -1.705, "VASP_eV": {"Be and Ni at 400 eV": -1.628, "Be_sv and Ni_pv at 400 eV": -1.631, "Be_sv_GW and Ni_sv_GW at 900 eV": -1.654}}, {"distance_Å": 1.8, "all_electrons_eV": -2.144, "VASP_eV": {"Be and Ni at 400 eV": -2.11, "Be_sv and Ni_pv at 400 eV": -2.112, "Be_sv_GW and Ni_sv_GW at 900 eV": -2.108}}]}, "notes_on_the_results": {"doubts": ["The free Ni atom was run several times, for different pairs, and ended in determinants within 0.001 eV of each other, which differ in how its open shell is filled. Their highest filled levels run from -5.02 to -4.99 eV, so that level is unsure by 0.6%.", "At 1, 1.1, 1.2, 1.3, 1.4, 1.5, 1.6 Å MP2 is over 1.5 eV and over 10% from CCSD(T), so its second order isn't enough there."]}, "run_times": ["a free atom's levels in PySCF, in r²SCAN and then Hartree–Fock, to choose its frozen core, 2 runs (1 atoms): 2 to 14 s each on 16 vCPUs (AMD EPYC).", "all-electron runs of a free atom in PySCF: a search of its configurations in r²SCAN, and then LDA, PBE0, ωB97M-V, Hartree–Fock, MP2 and CCSD(T), 2 runs (1 atoms): 8 to 200 s each on 16 vCPUs (AMD EPYC).", "all-electron runs of the pair at each distance in PySCF: a search of its configurations in r²SCAN, and then LDA, PBE0, ωB97M-V, Hartree–Fock, MP2 and CCSD(T) (2 atoms): 2,379 s on 16 vCPUs (AMD EPYC).", "a search of the pair's configurations, in all-electron Hartree–Fock in PySCF (2 atoms): 206 s on 16 vCPUs (AMD EPYC).", "all-electron runs of a free atom in PySCF, from each high-spin filling of its s and d orbitals: r²SCAN, LDA, PBE0, ωB97M-V, Hartree–Fock, MP2 and CCSD(T) (1 atoms): 283 s on 16 vCPUs (Intel Xeon).", "all-electron r²SCAN single points without spin in PySCF, of the pair and its atoms (2 atoms): 71 s on 16 vCPUs (AMD EPYC)."]}